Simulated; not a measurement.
{"series": "The Si adatom on Zr2Si (CuAl2 type)", "what_changes": "the face", "about": "These values are gathered from the members' own records, and the series may have further members that aren't given here. A pair of members is compared in the methods that have both. The methods disagree on it if two put it in opposite orders, each by more than any stated margin, and it's otherwise too close to tell if one is within that margin. Signs are counted likewise. A percentage is null where the mean size is within the margin. Agreement between methods doesn't show that they're right.", "quantities": [{"quantity": "its migration barrier in the easiest direction, in eV", "methods_and_checks": ["Plane-wave DFT, on the structures of each member's meta-GGA, which began from a learned potential's search. PBEsol and RPBE are single points. A migration barrier is the highest saddle of the lowest route found on which the defect advances without end, over the lowest form that has the same atoms, which needn't lie on that route. The faces are bare and relaxed, and are ideal cuts unless a note says otherwise. A plane's energy here is the mean of an ideal cut's two sides, so a single face of another plane can be lower. This method missed its lab check. The main method differed from 11 measured barriers of a metal's own adatom, on faces of Al, Cu, Ir, Rh and W, by 22% on average (9 too high), and gave no value for 1 more. Our limit for passing is 20%. Vacancies, formation energies and compounds' faces are unchecked."], "members": [{"member": "(101)"}, {"member": "(110)"}, {"member": "(211)"}]}]}